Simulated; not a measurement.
{"formula": "Cu2SiS3", "space_group": "Cmc2_1", "property": "band gap's change with temperature", "method": {"name": "the non-adiabatic theory of Allen, Heine and Cardona, with r²SCAN's electrons and harmonic phonons from displaced atoms in a supercell, and a learned potential's thermal expansion", "program": "VASP 6.6.1, with our DFT code for the Born charges, the electronic permittivity and the expansion's effect on the gap; UPET 0.3.1 for the learned potentials; phonopy 4.13.0 to test the phonons; and our own scripts for the force constants, the longest polar waves, Fröhlich's estimate and the expansion", "known_error": "In our tests on tetrahedral group IV, III–V and II–VI semiconductors, 12 slopes near 300 K were typically 12% off measurement, mostly too gentle, and 15 zero-point shifts 40% off (most against the values in Miglio et al., arXiv:2011.12765), mostly too large in size, but other crystals may err far more: in LiH the method missed nearly all of the gap's measured fall from 0 to 300 K."}, "notes": ["Each shift, and each change of the cell, is from the static crystal, whose atoms are at rest. A band edge's shift is positive upward in energy. The edges' wave vectors are the ground state's, and a real or warm crystal may order its valleys otherwise. Excitons, spin–orbit coupling and the phonons' anharmonicity are left out.", "The thermal expansion is by the quasi-harmonic approximation to first order, in the learned potential PET-OMAD, on a structure that the potential relaxed and DFT didn't. Its strains are put on the cell that is given, and DFT gives their effect on the gap.", "Such potentials' expansions are typically 10 to 20% off measurement, and sometimes far more, and they often err on which axis expands more.", "The phonons were calculated in one supercell, of 96 atoms and with one wave vector for its electrons, and interpolated to a mesh of 12×12×12, with a correction for longer polar waves.", "The interpolation has the atoms' dipoles but not their quadrupoles, which overstates the piezoelectric coupling to sound, and can steepen the gap's fall by a few hundredths of a meV/K.", "The real gap of some compounds of Cu widens with warming. If this is such a crystal, even the slope's sign may be wrong. After our tests, and with our DFT code, this method gave PbTe +0.03 meV/K in all and −0.08 at a fixed lattice, against a measured +0.3 to +0.5 (quoted in arXiv:1809.02643).", "Fröhlich's binding, αħω, is what the field of the polar phonons alone would give a carrier at its band edge, and is only for comparison. Its mass is the square of the mean of √m over directions and over the edge's bands, a polar phonon's energy from the edge.", "A band edge's k is in the reciprocal vectors of the cell that is given.", "The gap at 300 K is the ground state's gap plus the shift, so it has that gap's error.", "The remaining notes are on the crystal's structure and ground state.", "r²SCAN puts Cu's and Ag's filled d levels too high, so such a compound's gap is typically 0.6 to 1.1 eV too narrow, and can close."], "caution": "Some of these results are doubtful; see the notes after them.", "values": {"slope_at_300_K_meV_per_K": -0.44, "zero_point_shift_meV": -119, "shift_at_300_K_meV": -197, "change_from_0_to_300_K_meV": -78, "band_gap_at_300_K_in_r²SCAN_eV": 1.35, "by_vibrations_at_a_fixed_lattice": {"slope_at_300_K_meV_per_K": -0.4, "zero_point_shift_meV": -110, "shift_at_300_K_meV": -181}, "by_thermal_expansion": {"slope_at_300_K_meV_per_K": -0.04, "zero_point_shift_meV": -9, "shift_at_300_K_meV": -16}, "valence_edge_at_a_fixed_lattice": {"at": "a point near k = (1, 0.29, 0.04)", "slope_at_300_K_meV_per_K": 0.0, "zero_point_shift_meV": 22, "shift_at_300_K_meV": 17}, "conduction_edge_at_a_fixed_lattice": {"at": "a point near k = (1, 0.31, 0.3)", "slope_at_300_K_meV_per_K": -0.4, "zero_point_shift_meV": -88, "shift_at_300_K_meV": -164}, "frohlich_coupling": {"hole": 0.35, "electron": 0.3}, "frohlich_binding_meV": {"hole": 18, "electron": 15}, "frohlich_mass_m_e": {"hole": 0.82, "electron": 0.6}, "mean_electronic_permittivity": 7.8, "mean_static_permittivity": 9.6, "mean_polar_phonon_meV": 51, "mean_phonon_meV": 30, "rms_displacement_along_one_axis_pm": {"Si": {"0 K": 4.8, "300 K": 8.0}, "S": {"0 K": 4.9, "300 K": 8.6}, "Cu": {"0 K": 5.2, "300 K": 11.6}}, "volume_change_in_a_learned_potential_percent": {"0 K": 0.73, "300 K": 1.27}, "axes_change_at_300_K_in_a_learned_potential_percent": {"a": 0.34, "b": 0.47, "c": 0.46}}, "measured": ["Measured on Cu2SiS3 (Cc): band gap 2.56 eV (powder)."], "structure": {"cell": {"a": 10.91, "b": 6.352, "c": 6.043}, "sites": [["Cu", "8b", 0.1614, 0.1637, 0], ["Si", "4a", 0, 0.3309, 0.4711], ["S", "4a", 0, 0.3449, 0.8428], ["S", "8b", 0.1616, 0.1771, 0.3749]], "relaxed_in": "r²SCAN", "starting_structure": "a calculated one from the Materials Project"}, "ground_state": {"method": "r²SCAN", "program": "our DFT code", "energy_above_hull_meV_per_atom": 8, "band_gap_eV": 1.54, "magnetic_order": "none"}, "notes_on_the_results": {"notes": ["A second learned potential, PET-MAD, gives its own expansion, likewise of a structure that it relaxed, which moves the gap by −4 meV at 0 K and −5 meV at 300 K, with a slope of −0.009 meV/K.", "Halving that mesh moves the shifts at 0 and 300 K by 6 and 1 meV, and the slope by 0.03 meV/K.", "The valence edge's shift was taken 0.06 Å⁻¹ from it, at the nearest point that the sums' meshes hold, which makes it less sure.", "In VASP's runs for the vibrations, the gap between the wave vectors of the ground state's edges is 1.56 eV before any shift."]}, "run_times": {"this_property": ["Our DFT code, r²SCAN single point, 8 runs (12 atoms): from 9 s (72 k-points) to 32 s (180 k-points) on 4 vCPUs (Intel Xeon), summing to 2.9 min.", "Our DFT code, r²SCAN DFPT permittivity and Born charges with their ground state (12 atoms, 72 k-points, 288-point k-mesh for the field's response in a reduced basis): 3.2 min on 16 vCPUs (Intel Xeon).", "The learned potential PET-OMAD, relaxation, and quasi-harmonic phonons in supercells (12-atom unit cell): 81 s on 4 vCPUs (AMD EPYC).", "Our DFT code, r²SCAN single point with band energies, 9 runs (12 atoms, 48 k-points): from 16 s (bands at 1 k-point) to 34 s (bands at 44 k-points) on 4 vCPUs, summing to 4.4 min.", "The learned potential PET-MAD, relaxation, and quasi-harmonic phonons in supercells (12-atom unit cell): 1.8 min on 4 vCPUs (AMD EPYC)."]}}